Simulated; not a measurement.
{"formula": "RhAsSe", "space_group": "Pca2_1", "property": "Bader charges", "method": {"name": "r²SCAN, with Bader's analysis of the density", "program": "our DFT code", "known_error": "In our tests on over 100 crystals, our DFT code's and VASP's mean charges of an element differed by 0.01 e in the median, and by about 0.3 e at most, in perchlorates, where our DFT code's match a calculation with all the electrons."}, "notes": ["A Bader charge is not an oxidation state: in a salt it's usually smaller, and in an alloy it also counts how the atoms share the space.", "Our own script averages the atoms' charges, and gives any maximum of the density on a bond between two like atoms of a non-metal or metalloid to those atoms."], "values": {"mean_charges_e": {"Rh": 0.08, "As": 0.23, "Se": -0.31}, "mean_basin_volumes_Å3": {"Rh": 16.1, "As": 17.2, "Se": 19.9}}, "structure": {"cell": {"a": 5.966, "b": 5.99, "c": 5.955}, "sites": [["Rh", "4a", 0.0066, 0.2428, 0], ["As", "4a", 0.1185, 0.1271, 0.3788], ["Se", "4a", 0.1166, 0.6361, 0.1133]], "relaxed_in": "r²SCAN", "starting_structure": "a calculated one from the Open Quantum Materials Database"}, "ground_state": {"method": "r²SCAN", "program": "our DFT code", "energy_above_hull_meV_per_atom": 0, "magnetic_order": "none"}, "notes_on_the_results": {"notes": ["The remaining notes are on the crystal's structure and ground state.", "At its size, the gap in r²SCAN is typically 20 to 40% too narrow, by our tests, and can be under half the real one."]}, "run_times": {"this_property": ["Our DFT code, r²SCAN single point with Bader charges (12 atoms, 200 k-points): 49 s on 4 vCPUs (AMD EPYC)."]}}